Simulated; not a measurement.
{"formula": "ScRhCuZn", "space_group": "I-4m2", "property": "electric field gradients and quadrupole couplings", "method": {"name": "r²SCAN", "program": "dft", "known_error": "In our tests on 74 crystals, 83 quadrupole couplings of various elements lay typically 10% from the measured ones, and within 25% four times in five, though small ones can be far off."}, "notes": ["The gradients are for atoms at rest. Vzz is the tensor's principal value of largest size. A coupling is the size of eQVzz/h, for the isotope's tabulated quadrupole moment Q (Stone, IAEA, INDC(NDS)-0833, 2021)."], "caution": "Some of these results are doubtful; see the notes after them.", "structure": {"cell": {"a": 4.006, "c": 7.294}, "sites": [["Sc", "2a", 0, 0, 0], ["Rh", "2c", 0, 0.5, 0.25], ["Cu", "2d", 0, 0.5, 0.75], ["Zn", "2b", 0, 0, 0.5]], "relaxed_in": "r²SCAN", "starting_structure": "a calculated one from the Alexandria database"}, "values": {"sites": {"Sc": {"Vzz_1e21_V_per_m2": -0.61, "asymmetry": 0.0, "isotope": "45Sc", "quadrupole_coupling_size_MHz": 3.22, "highest_NQR_line_MHz": 0.691}, "Rh": {"Vzz_1e21_V_per_m2": 1.4, "asymmetry": 0.0}, "Cu": {"Vzz_1e21_V_per_m2": 2.19, "asymmetry": 0.0, "Vzz_axis": "along c", "isotope": "63Cu", "quadrupole_coupling_size_MHz": 11.6, "highest_NQR_line_MHz": 5.82}, "Zn": {"Vzz_1e21_V_per_m2": -2.13, "asymmetry": 0.0, "isotope": "67Zn", "quadrupole_coupling_size_MHz": 6.29, "highest_NQR_line_MHz": 1.89}}}, "ground_state": {"method": "r²SCAN", "program": "dft", "energy_above_hull_meV_per_atom": 98, "magnetic_order": "none"}, "notes_on_the_results": {"notes": ["By Löwdin's projections, Cu's d orbitals hold 9.72 electrons, and dxy + dx²−y² − (dxz + dyz)/2 − dz² is −0.02, with z along the axis of Vzz. These counts move charge from anions to cations, so they compare only between sites with like neighbours, and to about 0.03 electron. A positive imbalance makes Vzz more positive, but uneven p orbitals, which aren't counted, often outweigh it.", "At Sc, Rh and Zn, a coarser mesh of k-points may change the gradient by up to a quarter, or by 0.04 × 10²¹ V/m² where it is small."]}, "run_times": {"this_property": ["r²SCAN single point with electric field gradients (4 atoms, 18,000 k-points): 34 s on 16 vCPUs (Intel Xeon).", "r²SCAN single point with electric field gradients (4 atoms, 6,400 k-points): 69 s on 4 vCPUs (Intel Xeon).", "r²SCAN single point (4 atoms, 3,456 k-points): 40 s on 4 vCPUs (Intel Xeon).", "Together these used 16 vCPU-minutes."]}}